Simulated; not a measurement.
{"material": "amorphous Si₈₇Zr₁₃ oxide", "family": "silicate glasses and oxynitrides", "design": {"base": "Si", "second": "Zr", "second_percent": 13, "third": null, "third_percent": 0, "fourth": null, "fourth_percent": 0, "nitrogen": 0}, "nominal_atomic_percent": {"O": 66.67, "Si": 29.0, "Zr": 4.33}, "method": "One cell of this glass, which learned potentials quenched from the melt and DFT then relaxed. One cell's values scatter about the glass's. Springs kept the hot anions from pairing. So fast a quench leaves more disorder than a real glass has, and the composition may really crystallise or unmix. VASP then calculated the cells in r²SCAN+rVV10 at one k-point, without spin. A cell counts as relaxed if no force is over 0.15 eV/Å. A learned potential proposes how the ions follow a strain or a field, and directions in which it slides are pinned. That can leave one cell's modulus a fifth too high. The moduli are Voigt's averages, an upper bound. Neighbours are counted within 1.32 times the cation's usual distance to its three nearest anions, and their means are over the cations. The mean bond length averages each kind of bond's median. The formation energy is from the elements' crystals and molecules, whose runs had their own cutoff and k-meshes, with no correction. The electrons' responses are plain r²SCAN's. The spectrum is of independent electrons on a finer mesh, with the empty bands raised by HSE06's shift. Tauc's line is fitted where α is 30,000 to 100,000 per cm, and no gap is given where it ends well below the cells' lowest transitions. The index is at 633 nm, from ε∞ in a finite field, with that spectrum's dispersion.", "check_against_measurements": {"summary": "Against measurements on dense films and bulk glasses of oxides and oxynitrides, this method's mean error, and its root-mean-square error in a change, were: density 1% low and 5% (45 cases); Young's modulus 18% low and 21% (29 cases); index 1% high and 3% (34 cases); dielectric constant κ 3% low and 37% (76 cases); Tauc gap 13% low and 23% (31 cases, and 1 with no value). Over amorphous materials of all sorts, they were 1% high and 2% for 50 bond lengths, and 1% high and 13% for 53 coordination numbers. No formation energy or thermal conductivity was compared.", "properties": {"density": {"bar": "met", "least_change_taken_as_resolved": "12%"}, "Young's modulus": {"bar": "missed, with an error in a change of 21% (23% among films), against a bar of 11% and 64% for predicting no change", "least_change_taken_as_resolved": "26%"}, "refractive index": {"bar": "missed, with an error in a change of 4.1% among films, against a bar of 3.5% and 19% for predicting no change", "least_change_taken_as_resolved": "7%"}, "dielectric constant κ": {"bar": "missed, with an error in a change of 37% (45% among films), against a bar of 15% and 90% for predicting no change", "least_change_taken_as_resolved": "57%"}, "Tauc gap": {"bar": "missed, with an error in a change of 23%, against a bar of 9% and 39% for predicting no change", "least_change_taken_as_resolved": "26%"}, "mean bond length": {"bar": "missed, with an error in a change of 2.7% among films, against a bar of 2% and 22% for predicting no change", "least_change_taken_as_resolved": "4%"}, "mean coordination number": {"bar": "missed, with an error in a change of 13% (15% among films), against a bar of 10% and 69% for predicting no change", "least_change_taken_as_resolved": "17%"}}}, "atoms_in_the_cell": {"O": 68, "Si": 29, "Zr": 5}, "density_g_per_cm3": 2.677, "youngs_modulus_gpa": 65.12, "mean_coordination": 4.176, "mean_bond_length_angstrom": 1.692, "formation_energy_ev_per_atom": -3.057, "static_dielectric_constant": 5.182, "refractive_index": 1.566, "tauc_gap_ev": 6.02, "bulk_modulus_gpa": 38.609, "shear_modulus_gpa": 26.713, "electronic_dielectric_constant": 2.417, "hse06_gap_between_levels_at_gamma_ev": 6.283, "failures": [], "structure_from_the_learned_potential": {"cubic_cell_side_angstrom": 11.419, "positions_angstrom": {"O": [[5.355, 4.837, 8.17], [1.506, 11.386, 3.757], [8.072, 9.673, 6.335], [7.959, 1.749, 3.224], [9.662, 11.117, 10.17], [7.046, 3.315, 0.914], [5.18, 0.714, 0.287], [4.046, 7.436, 0.576], [8.136, 0.771, 0.727], [7.21, 0.406, 9.869], [7.764, 10.41, 2.633], [6.252, 9.889, 8.206], [8.07, 9.669, 0.118], [0.794, 7.194, 4.382], [1.049, 4.745, 7.386], [8.534, 7.931, 2.061], [3.855, 8.78, 8.629], [5.595, 10.198, 5.666], [3.46, 3.495, 4.064], [5.443, 2.276, 8.584], [3.665, 3.995, 1.443], [3.6, 1.023, 4.946], [3.608, 0.732, 2.331], [6.834, 0.623, 6.89], [1.802, 5.305, 2.794], [1.431, 8.212, 7.771], [2.831, 2.992, 6.545], [1.775, 8.179, 11.218], [9.899, 4.226, 7.877], [5.423, 5.744, 5.705], [1.527, 2.811, 2.219], [0.065, 4.018, 11.101], [5.407, 7.986, 4.345], [9.99, 0.669, 2.673], [9.97, 1.644, 8.115], [3.466, 6.515, 7.368], [8.565, 3.075, 9.921], [10.443, 9.182, 7.316], [10.64, 5.404, 5.565], [6.118, 8.642, 1.456], [3.362, 6.529, 4.309], [6.265, 6.212, 0.255], [10.737, 6.648, 7.871], [5.565, 5.577, 3.04], [10.875, 7.797, 0.956], [10.367, 2.33, 4.572], [2.268, 7.999, 2.362], [9.252, 5.757, 0.629], [5.863, 8.396, 10.275], [5.175, 3.668, 10.619], [9.701, 7.819, 5.17], [0.463, 0.698, 6.542], [3.794, 10.045, 3.825], [3.411, 10.029, 0.813], [10.148, 10.368, 4.956], [10.179, 6.249, 3.068], [1.06, 2.398, 8.491], [0.48, 0.028, 9.134], [3.406, 8.775, 6.046], [5.909, 7.35, 7.796], [2.649, 1.076, 11.312], [11.04, 8.373, 9.753], [0.236, 10.199, 0.134], [3.087, 3.794, 9.007], [5.353, 2.669, 5.965], [9.819, 3.316, 2.063], [7.685, 2.957, 7.408], [11.263, 1.386, 11.387]], "Si": [[8.372, 0.442, 2.329], [11.183, 11.4, 10.591], [9.557, 2.265, 3.213], [7.627, 9.151, 1.595], [9.577, 9.244, 5.943], [6.727, 10.44, 6.77], [5.604, 7.67, 0.26], [10.673, 6.676, 4.549], [10.929, 5.227, 7.156], [1.995, 3.518, 7.812], [6.327, 2.116, 7.153], [9.024, 2.95, 8.336], [3.833, 2.564, 5.35], [9.718, 6.907, 1.656], [4.705, 3.695, 9.083], [2.043, 6.785, 3.425], [2.985, 8.08, 7.444], [5.04, 6.106, 7.229], [3.708, 0.235, 0.786], [11.292, 8.122, 8.183], [0.23, 8.607, 11.221], [8.239, 11.113, 10.843], [2.638, 3.904, 2.702], [4.98, 6.412, 4.279], [2.879, 8.491, 0.932], [3.105, 0.083, 3.714], [4.547, 9.212, 4.972], [5.468, 8.606, 8.743], [0.108, 1.159, 8.027]], "Zr": [[11.285, 0.486, 4.678], [1.381, 2.59, 0.272], [6.459, 1.978, 10.895], [5.604, 4.645, 1.232], [9.611, 3.89, 0.181]]}}, "structure_relaxed_by_dft": {"cubic_cell_side_angstrom": 11.352, "positions_angstrom": {"O": [[5.285, 4.815, 8.143], [1.523, 11.333, 3.655], [8.019, 9.638, 6.133], [7.903, 1.768, 3.239], [9.565, 10.945, 10.094], [7.173, 3.316, 0.867], [5.122, 0.758, 0.213], [3.988, 7.411, 0.612], [8.074, 0.728, 0.734], [7.14, 0.335, 9.814], [7.641, 10.378, 2.69], [6.388, 9.82, 8.161], [8.01, 9.552, 0.202], [0.826, 7.118, 4.404], [1.086, 4.691, 7.404], [8.51, 7.925, 2.223], [3.889, 8.881, 8.469], [5.488, 10.191, 5.722], [3.373, 3.524, 4.072], [5.44, 2.266, 8.51], [3.808, 4.046, 1.517], [3.586, 1.036, 4.885], [3.616, 0.809, 2.264], [6.861, 0.654, 6.813], [1.807, 5.331, 2.702], [1.422, 8.269, 7.745], [2.834, 2.919, 6.563], [1.738, 8.111, 11.15], [9.872, 4.197, 7.9], [5.416, 5.736, 5.701], [1.559, 2.857, 2.085], [11.238, 3.998, 10.985], [5.45, 7.994, 4.365], [9.918, 0.654, 2.679], [9.901, 1.593, 8.065], [3.45, 6.552, 7.344], [8.442, 2.998, 9.843], [10.326, 9.148, 7.287], [10.636, 5.288, 5.559], [6.06, 8.546, 1.524], [3.427, 6.506, 4.201], [6.2, 6.197, 0.175], [10.727, 6.618, 7.813], [5.719, 5.602, 3.049], [10.78, 7.659, 0.961], [10.337, 2.29, 4.593], [2.212, 8.042, 2.379], [9.006, 5.749, 0.718], [5.76, 8.463, 10.259], [5.211, 3.641, 10.583], [9.656, 7.687, 5.191], [0.498, 0.645, 6.522], [3.847, 10.029, 3.724], [3.342, 10.022, 0.769], [10.185, 10.21, 4.855], [10.138, 6.146, 3.085], [1.04, 2.337, 8.509], [0.463, 11.311, 9.12], [3.306, 8.744, 5.908], [5.905, 7.312, 7.819], [2.568, 1.11, 11.184], [10.928, 8.321, 9.71], [0.168, 10.088, 0.213], [3.069, 3.72, 9.037], [5.339, 2.688, 5.888], [9.799, 3.312, 2.087], [7.67, 2.986, 7.308], [11.091, 1.326, 11.343]], "Si": [[8.298, 0.448, 2.35], [11.065, 11.264, 10.562], [9.515, 2.262, 3.233], [7.554, 9.083, 1.694], [9.532, 9.154, 5.868], [6.73, 10.407, 6.703], [5.537, 7.651, 0.272], [10.646, 6.569, 4.558], [10.907, 5.172, 7.155], [1.997, 3.443, 7.826], [6.315, 2.136, 7.07], [8.974, 2.916, 8.282], [3.804, 2.568, 5.316], [9.613, 6.849, 1.726], [4.692, 3.658, 9.067], [2.06, 6.779, 3.397], [2.964, 8.12, 7.363], [5.014, 6.101, 7.218], [3.65, 0.295, 0.719], [11.215, 8.109, 8.142], [0.186, 8.505, 11.184], [8.156, 10.967, 10.798], [2.652, 3.929, 2.645], [5.045, 6.416, 4.261], [2.826, 8.484, 0.934], [3.124, 0.118, 3.628], [4.52, 9.204, 4.924], [5.479, 8.622, 8.695], [0.104, 1.09, 8.007]], "Zr": [[11.262, 0.446, 4.646], [1.235, 2.592, 0.161], [6.485, 1.955, 10.797], [5.704, 4.642, 1.262], [9.372, 3.888, 0.234]]}}, "run_times": ["melt and quench on the learned potential PET-MAD-S 1.6 (with VASP's single points, to correct its pressure), 6 runs (99 to 102 atoms): 4,664 to 5,002 s each on 4 vCPUs (AMD EPYC).", "r²SCAN+rVV10 relaxation in VASP, 6 runs (99 to 102 atoms): 173 to 845 s each on 16 vCPUs (AMD EPYC).", "r²SCAN response to a field in VASP, 4 runs (99 to 102 atoms): 1,147 to 3,288 s each on 16 vCPUs (AMD EPYC, Intel Xeon).", "r²SCAN response to a field in VASP (again, by damped steps, as the Born charges had missed their sum rule), 3 runs (99 to 102 atoms): 1,441 to 2,488 s each on 16 vCPUs (AMD EPYC).", "r²SCAN+rVV10 force constants in VASP, 4 runs (99 to 102 atoms): 431 to 773 s each on 16 vCPUs (AMD EPYC, Intel Xeon).", "r²SCAN+rVV10 elastic constants in VASP, 6 runs (99 to 102 atoms): 468 to 1,109 s each on 16 vCPUs (AMD EPYC, Intel Xeon).", "HSE06 levels in VASP, 4 runs (99 to 102 atoms): 103 to 187 s each on 16 vCPUs (AMD EPYC).", "r²SCAN optical spectrum in VASP, 4 runs (99 to 102 atoms): 391 to 796 s each on 16 vCPUs (AMD EPYC, Intel Xeon)."]}